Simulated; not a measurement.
{"what": "One Kr atom of 25 eV hits bare Mo(110), along the normal, as an ion from a plasma would", "aimed_at": "point 1 of an evenly scattered sequence", "series": "Other records change one of the energy, the projectile, the angle, the aim and the surface.", "method": "Born–Oppenheimer dynamics on r²SCAN forces from plane-wave PAW DFT in VASP, at a cutoff of 400 eV, with the PAW files Mo_sv_GW and Kr_GW, the Γ point, Gaussian smearing of 0.2 eV and no dipole correction. Our script moved the atoms by velocity Verlet, with a varying time step. The slab was relaxed in r²SCAN, to forces of 0.03 eV/Å, and starts at rest, with no thermal or zero-point motion. The Kr arrives as a neutral atom with 25 eV far from the surface, and stands for an ion that has been neutralised on its way in. The atoms at the slab's back are on weak springs, with friction and a mass of at least 16 daltons, so that they take up the shock as a deep solid would. Atoms over 5.4 Å to the side of the first contact have a weaker friction, which takes up what would have spread sideways, unless the projectile has touched them or they're off their sites. Spin-polarised states are tried as atoms come loose, but only for H and for those with two or more unpaired electrons when free, and not always for fast ones, which can be taken out from 1 Å beyond a bond's length. If a trial's state is lower, and the atom or group that gains the moment is loose, that gets the difference back as motion, having been pulled back by too high a state. Otherwise the difference is lost. Whatever comes clear of the slab is taken out of the cell, and its energy is corrected for the rest of its way by calculating it and the slab apart. The run ends 60 fs after the last atom had 1 eV or was on its way out, or at a limit of time or steps. It goes on for up to 510 fs after the hardest collision while a halogen, or a projectile heavier than He, is driven in and most of the energy is potential, since it may then rebound. If a bond has changed, an atom other than H is over 2 Å from its place, or the slab has gained or lost an atom, it's then relaxed with its back held, which is a sudden quench.", "surface": "The slab was cut from the bulk crystal, with 5 atomic layers. The lowest 2 are held at the bulk's places. For this impact it was repeated sideways, to 2.17 times the area. The cell is Mo₁₃₀, over 182 Å², and 8.8 Å thick. Here only 26 atoms count as its back, and the rest are free.", "known_errors": "This is one trajectory, and no yield or mean. The first collision changes smoothly with the aim and the energy, but what leaves and what damage stays can change wholly with a shift of a few tenths of an Å, as a real surface's vibrations would bring. The surface is undamaged, where one under a plasma is soon disordered. The electrons stay in their ground state, so an ion's neutralisation energy and any heating of the electrons are left out. The usual cells' sizes and frictions were tested with the learned potential NEP89 and a ZBL repulsion, on 780 impacts of Ar at 25 to 75 eV on 13 surfaces, against cells of about 800 to 1,500 atoms, which for the amorphous ones were wider but no deeper. The projectile's fate was the same in 97%, and the energy that it kept differed by a mean 0.4% of the impact's. Where either cell lost an atom off its top, both lost as many in about 70%. The counts of broken bonds differed by 28% of their mean. In r²SCAN this method passed our check against measured scattering and trapping of noble gases on Pt and W, which doesn't test damage or sputtering. For Xe of 4 to 14 eV on Pt(111), the 89 of 96 trajectories that left at the measured angles lost a mean 47% of their energy, against 53% measured at 800 K (Rettner, Barker and Bethune, Phys. Rev. Lett. 67, 2183 (1991), read off a later replot). Their mean error was 11% of the loss, and 34% of its larger changes, of which 94% had the right sign. That met the mark that we had set beforehand. Of He atoms of 8, 15 and 25 eV on W(100), in a narrower cell of 64 atoms with the c(2×2) reconstruction, 0 of 32, 4 of 32, 9 of 32 weren't reflected, which a thin slab and a short run overstate, against 1%, 6%, 20% measured (van Gorkum and Kornelsen, Radiat. Eff. 52, 25 (1980)). That met the mark that we had set beforehand.", "depths": "Depths count down from the host's top, which is the highest atom of its own elements in the slab at rest, outside any loose molecule, and are negative above that. Bonds are judged by distance.", "first_atoms_near_the_line_of_flight_in_r²SCAN": [{"atom": "Mo", "depth_Å": 0.0, "off_the_line_by_Å": 0.87, "bonded_to": "10 Mo", "its_shortest_bond_Å": 2.64, "Bader_charge_e": -0.06}, {"atom": "Mo", "depth_Å": 2.12, "off_the_line_by_Å": 0.84, "bonded_to": "14 Mo", "its_shortest_bond_Å": 2.64, "Bader_charge_e": 0.06}, {"atom": "Mo", "depth_Å": 4.37, "off_the_line_by_Å": 0.87, "bonded_to": "14 Mo", "its_shortest_bond_Å": 2.72, "Bader_charge_e": 0.02}, {"atom": "Mo", "depth_Å": 6.62, "off_the_line_by_Å": 0.84, "bonded_to": "14 Mo", "its_shortest_bond_Å": 2.64, "Bader_charge_e": 0.05}], "outcome_in_r²SCAN": "The Kr is reflected, and keeps 3.03 eV (12.1% of its energy). Nothing else leaves within 393 fs. No bond is left broken or new.", "the_trajectory_in_r²SCAN": {"fs": 393, "steps": 95, "the_projectile's_greatest_depth_Å": -0.99, "its_closest_approaches_Å": {"Mo": 1.76}, "what_came_clear": [{"what": "Kr", "through": "the top", "clear_after_fs": 213, "kinetic_energy_far_away_eV": 3.03, "degrees_from_the_normal": 16, "turned_by_degrees": 164, "cost_of_the_rest_of_its_way_when_taken_out_eV": 0.03}], "greatest_kinetic_energy_of_one_of_the_slab's_atoms_eV": {"Mo": {"in_the_trajectory": 11.57, "from_a_head-on_collision_of_two_free_atoms": 24.89}}, "where_the_energy_is_at_the_end_eV": {"the_motion_of_all_that_left": 3.03, "the_motion_of_all_that_stayed": 4.8, "potential_energy": 6.53, "taken_up_by_friction": 10.72, "lost_by_the_total's_error": -0.07}, "some_steps": {"columns": ["fs", "the projectile's depth, Å", "its kinetic energy, eV", "its nearest atom, Å", "the slab's kinetic energy, eV", "the potential energy, eV"], "rows": [[1.3, -4.25, 25.04, "Mo 4.34", 0.0, -0.04], [9.8, -3.6, 25.03, "Mo 3.71", 0.0, -0.04], [18.4, -2.95, 24.88, "Mo 3.08", 0.0, 0.11], [27.0, -2.3, 23.95, "Mo 2.46", 0.01, 1.03], [36.1, -1.66, 17.49, "Mo 1.91", 0.43, 7.05], [43.0, -1.3, 7.9, "Mo 1.76", 4.82, 12.36], [51.2, -1.09, 4.81, "Mo 2.07", 11.94, 8.13], [77.0, -1.07, 1.62, "Mo 2.20", 12.31, 10.98], [104.4, -1.61, 2.66, "Mo 2.78", 9.65, 12.54], [130.3, -2.25, 3.02, "Mo 3.23", 5.86, 15.17], [179.2, -3.5, 3.09, "Mo 4.04", 5.27, 12.03], [203.5, -4.12, 3.07, "Mo 4.55", 6.15, 10.3], [249.3, null, null, null, 8.36, 6.03], [375.3, null, null, null, 4.72, 6.86]]}}, "the_hardest_collision": {"about": "The step with the greatest force on the projectile, before anything had left. Its potential energy counts from the slab at rest and the projectile far away, and is a single point in each method on r²SCAN's structures. ", "fs": 43.0, "depth_Å": -1.3, "nearest_atom": "Mo", "distance_Å": 1.76, "r²SCAN_force_eV_per_Å": 39.9, "the_projectile's_kinetic_energy_eV": 7.9, "potential_energy_eV": {"r²SCAN": 12.36, "r²SCAN+rVV10": 12.1, "PBEsol": 11.38, "RPBE": 13.04}, "the_methods'_spread": "1.66 eV, which is 7% of the impact's energy"}, "starting_structure": {"about": "36 atoms at and beneath the first contact, relaxed in r²SCAN. All places are in Cartesian Å, with x and y from the aim, and z from the host's top. The line of flight crosses x = y = 0 at z = 2.00.", "cell": [[8.532, -10.725, 0.0], [13.745, 4.022, 0.0], [0.0, 0.0, 22.8]], "atoms": ["Mo -0.59 -0.64 0.00", "Mo -0.11 2.04 0.00", "Mo 2.26 0.70 0.00", "Mo 1.78 -1.98 0.00", "Mo -2.95 0.70 0.00", "Mo -1.06 -3.32 0.00", "Mo -3.43 -1.98 0.00", "Mo -2.48 3.38 0.00", "Mo 2.73 3.38 0.00", "Mo 4.63 -0.64 0.00", "Mo 0.36 4.72 0.00", "Mo 1.31 -4.66 0.00", "Mo 4.15 -3.32 0.00", "Mo 5.10 2.04 0.00", "Mo -5.33 2.04 0.00", "Mo -5.80 -0.64 0.00", "Mo 0.84 0.03 -2.12", "Mo -1.53 1.37 -2.12", "Mo -2.01 -1.31 -2.12", "Mo 0.36 -2.65 -2.12", "Mo 1.31 2.71 -2.12", "Mo 3.21 -1.31 -2.12", "Mo 3.68 1.37 -2.12", "Mo -1.06 4.05 -2.12", "Mo -4.38 0.03 -2.12", "Mo -2.48 -3.99 -2.12", "Mo -3.90 2.71 -2.12", "Mo 2.73 -3.99 -2.12", "Mo -0.11 -5.33 -2.12", "Mo -0.59 -0.64 -4.37", "Mo -0.11 2.04 -4.37", "Mo 2.26 0.70 -4.37", "Mo 1.78 -1.98 -4.37", "Mo -2.96 0.70 -4.37", "Mo -1.06 -3.32 -4.37", "Mo -3.43 -1.98 -4.37"]}, "run_times": ["r²SCAN relaxation in VASP, 2 runs (130 atoms): 4,029 to 4,378 s each on 32 vCPUs (AMD EPYC).", "single points of a free atom or molecule in VASP, in several spin states (r²SCAN) (1 atoms): 33 s on 16 vCPUs (AMD EPYC).", "a leg of a r²SCAN trajectory in VASP, 3 runs (131 atoms): 4,081 to 12,415 s each on 32 vCPUs (AMD EPYC, Intel Xeon).", "single points in VASP (r²SCAN, r²SCAN+rVV10, PBEsol, RPBE), 2 runs (130 to 131 atoms): 2,152 to 2,795 s each on 32 vCPUs (AMD EPYC, Intel Xeon).", "single points of a free atom or molecule in VASP, in several spin states (r²SCAN, r²SCAN+rVV10, PBEsol, RPBE) (1 atoms): 46 s on 16 vCPUs (AMD EPYC).", "r²SCAN single point in VASP, with Bader's charges by critic2 (130 atoms): 1,314 s on 32 vCPUs (AMD EPYC)."]}